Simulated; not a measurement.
{"formula": "C5H8LiNO4", "space_group": "P1", "property": "electric field gradients and quadrupole couplings", "method": {"name": "r²SCAN+rVV10", "program": "dft", "known_error": "In our tests on 74 crystals, 83 quadrupole couplings of various elements lay typically 10% from the measured ones, and within 25% four times in five, though small ones can be far off."}, "notes": ["The gradients are for atoms at rest. Vzz is the tensor's principal value of largest size. A coupling is the size of eQVzz/h, for the isotope's tabulated quadrupole moment Q (Stone, IAEA, INDC(NDS)-0833, 2021). A site's number counts its element's sites in the structure's order.", "Our tests had no ²H, and no ¹⁴N in a molecule. Where water or a CH₃, NH₃ or NH₄ group turns, a measured coupling is an average, and can be far smaller.", "The remaining notes are on the crystal's structure and ground state.", "The gap in r²SCAN+rVV10 is typically 20 to 30% too narrow, by our tests."], "caution": "Some of these results are doubtful; see the notes after them.", "structure": {"cell": {"a": 5.277, "b": 7.796, "c": 7.805, "alpha": 90.2, "beta": 106.76, "gamma": 95.83}, "sites": [["Li", "1a", 0.0015, 0.0018, -0.0043], ["Li", "1a", 0.2017, 0.5228, 0.4425], ["C", "1a", 0.1138, 0.8773, 0.3643], ["C", "1a", 0.181, 0.3556, 0.0857], ["C", "1a", 0.3327, 0.6692, 0.9114], ["C", "1a", 0.4161, 0.8572, 0.8875], ["C", "1a", 0.4639, 0.394, 0.0715], ["C", "1a", 0.5355, 0.587, 0.0595], ["C", "1a", 0.6825, 0.187, 0.5189], ["C", "1a", 0.7002, 0.3813, 0.5472], ["C", "1a", 0.8687, 0.9321, 0.4096], ["C", "1a", 0.9149, 0.1232, 0.4674], ["O", "1a", 0.0219, 0.2504, 0.971], ["O", "1a", 0.1254, 0.4325, 0.2078], ["O", "1a", 0.1667, 0.9427, 0.2313], ["O", "1a", 0.2351, 0.9592, 0.8536], ["O", "1a", 0.2493, 0.7747, 0.4682], ["O", "1a", 0.515, 0.44, 0.5948], ["O", "1a", 0.6535, 0.9041, 0.8979], ["O", "1a", 0.8899, 0.4762, 0.5181], ["N", "1a", 0.5006, 0.2954, 0.9189], ["N", "1a", 0.8088, 0.8225, 0.5521], ["H", "1a", 0.097, 0.1458, 0.5792], ["H", "1a", 0.1384, 0.6584, 0.9365], ["H", "1a", 0.3057, 0.6045, 0.7816], ["H", "1a", 0.3886, 0.1749, 0.8965], ["H", "1a", 0.4538, 0.3588, 0.7994], ["H", "1a", 0.495, 0.1498, 0.4143], ["H", "1a", 0.545, 0.646, 0.1887], ["H", "1a", 0.6015, 0.3501, 0.1925], ["H", "1a", 0.657, 0.1276, 0.6408], ["H", "1a", 0.6105, 0.8208, 0.5472], ["H", "1a", 0.7019, 0.2755, 0.9452], ["H", "1a", 0.734, 0.6094, 0.0418], ["H", "1a", 0.6957, 0.9113, 0.2912], ["H", "1a", 0.8421, 0.694, 0.5361], ["H", "1a", 0.9329, 0.8665, 0.676], ["H", "1a", 0.9511, 0.1958, 0.3558]], "relaxed_in": "r²SCAN+rVV10", "starting_structure": "a measured one from the Crystallography Open Database"}, "values": {"sites": {"Li1": {"Vzz_1e21_V_per_m2": 0.052, "asymmetry": 0.58, "isotope": "7Li", "quadrupole_coupling_size_MHz": 0.05, "highest_NQR_line_MHz": 0.027}, "Li2": {"Vzz_1e21_V_per_m2": 0.031, "asymmetry": 0.67, "isotope": "7Li", "quadrupole_coupling_size_MHz": 0.03, "highest_NQR_line_MHz": 0.016}, "C1": {"Vzz_1e21_V_per_m2": 3.94, "asymmetry": 0.2}, "C2": {"Vzz_1e21_V_per_m2": 3.95, "asymmetry": 0.26}, "C3": {"Vzz_1e21_V_per_m2": -0.64, "asymmetry": 0.76}, "C4": {"Vzz_1e21_V_per_m2": 4.23, "asymmetry": 0.37}, "C5": {"Vzz_1e21_V_per_m2": 3.38, "asymmetry": 0.17}, "C6": {"Vzz_1e21_V_per_m2": 1.07, "asymmetry": 0.99}, "C7": {"Vzz_1e21_V_per_m2": 0.63, "asymmetry": 0.63}, "C8": {"Vzz_1e21_V_per_m2": 4.2, "asymmetry": 0.34}, "C9": {"Vzz_1e21_V_per_m2": 3.46, "asymmetry": 0.14}, "C10": {"Vzz_1e21_V_per_m2": 1.21, "asymmetry": 0.82}, "O1": {"Vzz_1e21_V_per_m2": -12.5, "asymmetry": 0.6, "isotope": "17O", "quadrupole_coupling_size_MHz": 7.73, "highest_NQR_line_MHz": 2.18}, "O2": {"Vzz_1e21_V_per_m2": -13.4, "asymmetry": 0.44, "isotope": "17O", "quadrupole_coupling_size_MHz": 8.29, "highest_NQR_line_MHz": 2.4}, "O3": {"Vzz_1e21_V_per_m2": -13.3, "asymmetry": 0.46, "isotope": "17O", "quadrupole_coupling_size_MHz": 8.25, "highest_NQR_line_MHz": 2.38}, "O4": {"Vzz_1e21_V_per_m2": -11.9, "asymmetry": 0.73, "isotope": "17O", "quadrupole_coupling_size_MHz": 7.37, "highest_NQR_line_MHz": 2.04}, "O5": {"Vzz_1e21_V_per_m2": -13.5, "asymmetry": 0.51, "isotope": "17O", "quadrupole_coupling_size_MHz": 8.34, "highest_NQR_line_MHz": 2.39}, "O6": {"Vzz_1e21_V_per_m2": -13.1, "asymmetry": 0.63, "isotope": "17O", "quadrupole_coupling_size_MHz": 8.09, "highest_NQR_line_MHz": 2.27}, "O7": {"Vzz_1e21_V_per_m2": -13.7, "asymmetry": 0.43, "isotope": "17O", "quadrupole_coupling_size_MHz": 8.46, "highest_NQR_line_MHz": 2.46}, "O8": {"Vzz_1e21_V_per_m2": -12.7, "asymmetry": 0.52, "isotope": "17O", "quadrupole_coupling_size_MHz": 7.88, "highest_NQR_line_MHz": 2.26}, "N1": {"Vzz_1e21_V_per_m2": 2.86, "asymmetry": 0.34, "Vzz_axis": "towards a neighbouring C", "isotope": "14N", "quadrupole_coupling_size_MHz": 1.41, "highest_NQR_line_MHz": 1.18}, "N2": {"Vzz_1e21_V_per_m2": 2.51, "asymmetry": 0.41, "Vzz_axis": "towards a neighbouring C", "isotope": "14N", "quadrupole_coupling_size_MHz": 1.24, "highest_NQR_line_MHz": 1.06}, "H1": {"Vzz_1e21_V_per_m2": 2.72, "asymmetry": 0.04, "isotope": "2H", "quadrupole_coupling_size_MHz": 0.188, "highest_NQR_line_MHz": 0.143}, "H2": {"Vzz_1e21_V_per_m2": 2.73, "asymmetry": 0.05, "isotope": "2H", "quadrupole_coupling_size_MHz": 0.189, "highest_NQR_line_MHz": 0.144}, "H3": {"Vzz_1e21_V_per_m2": 2.71, "asymmetry": 0.05, "isotope": "2H", "quadrupole_coupling_size_MHz": 0.187, "highest_NQR_line_MHz": 0.143}, "H4": {"Vzz_1e21_V_per_m2": 2.35, "asymmetry": 0.07, "isotope": "2H", "quadrupole_coupling_size_MHz": 0.162, "highest_NQR_line_MHz": 0.125}, "H5": {"Vzz_1e21_V_per_m2": 2.69, "asymmetry": 0.06, "isotope": "2H", "quadrupole_coupling_size_MHz": 0.186, "highest_NQR_line_MHz": 0.142}, "H6": {"Vzz_1e21_V_per_m2": 2.63, "asymmetry": 0.03, "isotope": "2H", "quadrupole_coupling_size_MHz": 0.181, "highest_NQR_line_MHz": 0.137}, "H7": {"Vzz_1e21_V_per_m2": 2.77, "asymmetry": 0.04, "isotope": "2H", "quadrupole_coupling_size_MHz": 0.191, "highest_NQR_line_MHz": 0.145}, "H8": {"Vzz_1e21_V_per_m2": 2.67, "asymmetry": 0.08, "isotope": "2H", "quadrupole_coupling_size_MHz": 0.184, "highest_NQR_line_MHz": 0.142}, "H9": {"Vzz_1e21_V_per_m2": 2.66, "asymmetry": 0.07, "isotope": "2H", "quadrupole_coupling_size_MHz": 0.184, "highest_NQR_line_MHz": 0.141}, "H10": {"Vzz_1e21_V_per_m2": 2.66, "asymmetry": 0.05, "isotope": "2H", "quadrupole_coupling_size_MHz": 0.184, "highest_NQR_line_MHz": 0.14}, "H11": {"Vzz_1e21_V_per_m2": 2.13, "asymmetry": 0.05, "isotope": "2H", "quadrupole_coupling_size_MHz": 0.147, "highest_NQR_line_MHz": 0.112}, "H12": {"Vzz_1e21_V_per_m2": 2.73, "asymmetry": 0.02, "isotope": "2H", "quadrupole_coupling_size_MHz": 0.189, "highest_NQR_line_MHz": 0.142}, "H13": {"Vzz_1e21_V_per_m2": 2.62, "asymmetry": 0.07, "isotope": "2H", "quadrupole_coupling_size_MHz": 0.181, "highest_NQR_line_MHz": 0.139}, "H14": {"Vzz_1e21_V_per_m2": 2.23, "asymmetry": 0.05, "isotope": "2H", "quadrupole_coupling_size_MHz": 0.154, "highest_NQR_line_MHz": 0.117}, "H15": {"Vzz_1e21_V_per_m2": 2.71, "asymmetry": 0.05, "isotope": "2H", "quadrupole_coupling_size_MHz": 0.187, "highest_NQR_line_MHz": 0.143}, "H16": {"Vzz_1e21_V_per_m2": 2.67, "asymmetry": 0.02, "isotope": "2H", "quadrupole_coupling_size_MHz": 0.184, "highest_NQR_line_MHz": 0.139}}}, "ground_state": {"method": "r²SCAN+rVV10", "program": "dft", "energy_above_hull_meV_per_atom": 85, "magnetic_order": "none"}, "notes_on_the_results": {"notes": ["By Löwdin's projections, N1's p orbital along the axis of Vzz holds 1.26 electrons, and the two across it 1.42 each on average; N2's p orbital along the axis of Vzz holds 1.27 electrons, and the two across it 1.42 each on average. These counts move charge from anions to cations, so they compare only between sites with like neighbours, and to about 0.03 electron. In our tests an imbalance of under 0.2 electron followed the gradient poorly.", "Where the asymmetry is near 1, Vzz's sign and axis say little."]}, "run_times": {"this_property": ["r²SCAN+rVV10 single point with electric field gradients (38 atoms, 144 k-points): 25 s on 16 vCPUs (AMD EPYC).", "r²SCAN+rVV10 single point (38 atoms, 144 k-points): 37 s on 16 vCPUs (AMD EPYC).", "Together these used 17 vCPU-minutes."]}}